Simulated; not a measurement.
{"formula": "NdSeF", "space_group": "P4/nmm", "property": "relaxed structure and formation energy", "method": {"name": "r²SCAN", "program": "our DFT code", "known_error": "On compounds of trivalent lanthanides with 4f in the core in our tests, it missed measured volumes by 1.5% and five formation enthalpies by 0.1 eV per atom on average. Its competing phases and elements may have used one too. Put on one zero, their energies agreed within 0.13 meV per atom in nine of ten, but about one magnetic run in fifty ended in another state."}, "notes": ["A learned potential took the relaxation's first steps, and DFT finished it. No distortion of lower symmetry was looked for, except any that an order of spins or orbitals brings, so the crystal may be unstable against one.", "The hull is built from a list of measured and predicted phases of these elements, in the same method. Most of those were relaxed by a learned potential and then loosely by DFT, which in a few left the potential's cell as it was.", "The formation energy is relative to double hcp Nd, trigonal Se and F₂ molecules.", "Nd is calculated as trivalent, with its 4f electrons held in the core, so their moment and levels are left out. Its PAW file is pslibrary's, regenerated with an added f projector that was set by agreement with VASP.", "Holding 4f in the core leaves false steps in formation energy from one lanthanide to the next. The energy above the hull mostly cancels these steps. A frozen 4f shell overstates the lanthanides' contraction. In our r²SCAN tests against measured cells, insulators' volumes were typically 2% too large with Pr or Nd and 1 to 2% too small with Dy to Tm, against 0.5% too large with Y, La or Lu.", "The gap in r²SCAN is typically 20 to 30% too narrow, by our tests."], "structure": {"origin_choice": 2, "cell": {"a": 4.042, "c": 7.156}, "sites": [["Nd", "2c", 0.25, 0.25, 0.2168], ["Se", "2c", 0.25, 0.25, 0.6474], ["F", "2a", 0.75, 0.25, 0]], "relaxed_in": "r²SCAN", "before_relaxation": {"source": "a calculated one from the Materials Project", "space_group": "P4/nmm", "origin_choice": 2, "cell": {"a": 4.036, "c": 7.158}, "sites": [["Nd", "2c", 0.25, 0.25, 0.2166], ["Se", "2c", 0.25, 0.25, 0.6473], ["F", "2a", 0.75, 0.25, 0]]}}, "values": {"formation_energy_eV_per_atom": -3.233, "energy_above_hull_meV_per_atom": 0, "band_gap_eV": 1.37, "gap_is_direct": true, "least_direct_gap_eV": 1.37, "density_g_per_cm3": 6.88, "volume_Å3_per_atom": 19.48, "magnetic_order_without_4f_moments": "none", "dimensions_of_bonding": 3, "is_polar": false, "nearest_neighbours_Å": {"Nd–F": 2.55, "Nd–Se": 3.02}, "neighbours": {"Nd": "4 F at 2.55 Å and 5 Se (4 at 3.02 and 1 at 3.08 Å) [1 more Se at 4.07 Å]", "Se": "5 Nd (4 at 3.02 and 1 at 3.08 Å)", "F": "4 Nd at 2.55 Å"}, "lowest_mixture_of_other_formulas": [{"formula": "Nd2SeF4", "space_group": "R-3m", "share_of_atoms": 0.583, "formation_energy_eV_per_atom": -3.945, "structure_is_by_analogy": true}, {"formula": "Nd2Se3", "space_group": "Pnma", "share_of_atoms": 0.417, "formation_energy_eV_per_atom": -2.213, "structure_is_by_analogy": true}], "energy_above_that_mixture_meV_per_atom": -10}, "notes_on_the_results": {"notes": ["Through its 5 Se and 4 F, Nd shares faces with 4 Nd, edges with 8 Nd, and corners with 4 Nd.", "Only estimates put some other structures of this formula higher, so one may still be lower. They rest partly on a stored DFT result in VASP's r²SCAN+rVV10, shifted by a fit to the scale of our DFT code's r²SCAN, and partly on a structure that a learned potential relaxed, and DFT didn't. The nearest are in space groups P6_3/mmc and P2_1/m, and are estimated to lie about 10 and 80 meV per atom higher.", "The relaxed crystal is itself among the listed phases, one from the Materials Project, and the Materials Project or the COD lists a sample in its space group.", "No moments survive from a start with parallel spins.", "The band gap is direct, at Γ."]}, "run_times": {"relaxation_and_ground_state": ["The learned potential PET-OMat, first guess at the structure, which DFT may not use (6 atoms): 8 s on 4 vCPUs (Intel Xeon).", "Our DFT code, r²SCAN single point, 2 runs (6 atoms): 7 s (72 k-points, spin-polarised) and 10 s (384 k-points) on 4 vCPUs (AMD EPYC).", "Our DFT code, r²SCAN relaxation (6 atoms, 72 k-points, 6 steps): 11 s on 4 vCPUs (AMD EPYC).", "Our DFT code, r²SCAN single point with band energies, 4 runs (6 atoms, 72 k-points): from 5 s (bands at 3 k-points) to 8 s (bands at 66 k-points) on 4 vCPUs (AMD EPYC), summing to 25 s.", "Together these used 4.1 vCPU-minutes."]}}